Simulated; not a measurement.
{"formula": "C7H6N2S", "space_group": "P2_1/m", "property": "lattice thermal conductivity", "of": {"temperature_K": 300}, "method": {"name": "the phonons' Boltzmann equation with three-phonon, four-phonon and isotope scattering, and wave-like tunnelling between branches, on forces from r²SCAN+rVV10", "program": "The DFT code, phono3py 4.13 and FourPhonon 1.3, with our own scripts for the force constants", "known_error": "In our tests near 300 K, some in PBEsol, crystals that were too anharmonic for this method or had imaginary modes came out at 0.3 to 4 times the measured value."}, "notes": ["An element's sites are numbered in the order in which the structure lists them.", "Wavevectors q are in the reciprocal axes of the conventional cell.", "The remaining notes are on the crystal's structure and ground state.", "In a crystal of molecules, the gap in r²SCAN+rVV10 was typically 35 to 45% narrower than by G₀W₀ in our tests."], "caution": "Some of these results are doubtful; see the notes after them.", "values": {"conductivity_W_per_m_K": null}, "structure": {"cell": {"a": 4.79, "b": 8.565, "c": 8.032, "beta": 92.68}, "sites": [["C", "2e", 0.1696, 0.25, 0.4717], ["C", "4f", 0.2123, 0.6685, 0.9328], ["C", "4f", 0.3713, 0.5829, 0.8243], ["C", "4f", 0.4661, 0.1681, 0.2811], ["H", "4f", 0.0871, 0.6086, 1.0216], ["H", "4f", 0.22, 0.0103, 0.4188], ["H", "4f", 0.3696, 0.0435, 0.8232], ["N", "4f", 0.2845, 0.1228, 0.4008], ["S", "2e", 0.9333, 0.25, 0.6209]], "relaxed_in": "r²SCAN+rVV10", "starting_structure": "a measured one from the Crystallography Open Database"}, "ground_state": {"method": "r²SCAN+rVV10", "program": "dft", "energy_above_hull_meV_per_atom": 147, "magnetic_order": "none"}, "notes_on_the_results": {"notes": ["The conductivity isn't settled, since the calculation gives its phonons a mean width of 8.3% of their frequencies, which is too wide for the method, whose limit is 8%. That width may be the method's error, since the crystal has stiff bonds, with phonons up to 3331 cm⁻¹, and where such bonds swing, as in a molecular ion, this method can overstate four-phonon scattering. Without four-phonon scattering, whose calculated rates are unsure once they are so high, the mean width would be 2.3%. The fitted force constants give no imaginary phonon.", "Much of the heat would pass by tunnelling between modes, which this method overestimates in a crystal of weakly bound layers, chains or molecules. The solution itself came to 1.28 W/(m K), as a mean over directions. That and the figures below may be far off, and count as no values. In our tests, crystals that were too anharmonic mostly came out at 0.4 to 0.9 times their measured conductivities, but CuI at 4 times. The force constants were fitted to the forces in 70 randomly displaced supercells, with Born charges found by perturbation theory with r²SCAN.", "By direction, the solution came to 0.92 W/(m K) along a, 1.95 along b and 1.02 along c, and its principal values are 0.39, 1.50 and 1.95. The lowest lies 41° from the normal to b and c. Across weak bonds the value is the least sure: in three layered crystals, other random supercells moved it by 11 to 24%, and the ratio of the best direction to the worst by up to 37%. The middle principal value, 1.50, may be too high, since 56% of it is tunnelling between modes, which this method overestimates across weakly bound chains or molecules.", "The heat capacity is 1.48 MJ/(m³ K). In displacements as large as classical thermal motion's, the cubic forces are 11% of the harmonic ones. The strongest bonds set that figure, which says little of a loosely held atom. Over all the modes, most of which carry little heat, the phonons' widths are on average 8.3% of their frequencies, and would be 2.3% without four-phonon scattering. Four-phonon collisions make 26% of the scattering of those that carry the heat.", "Half of the heat is carried by phonons below 43 cm⁻¹, and nine tenths below 123, in a spectrum that reaches 3331 and whose widest gap runs from 1651 to 3173. Half is carried by free paths of over 5.5 nm, in modes that hold 2.0% of the heat capacity. Half is carried by phonons that are faster than 2.1 km/s, and half by those that live longer than 2.4 ps. These medians follow whichever modes still carry the heat, so more scattering can raise them. Those figures are of the mean over directions. In the worst one, half of the heat is carried by modes that hold 0.97% of the heat capacity, and the carriers' velocities have a median component that way of 1.3 km/s, and their lifetimes a median of 2.2 ps. In the best, those are 1.4%, 1.9 km/s and 2.3 ps.", "By frequency, in steps of 25 cm⁻¹ from zero, the shares of the heat are 18, 42, 18, 9, 4, 3, 0, 0, 0 and 2%, with 4% above 250. By branch, counted from the lowest at each wavevector, the first 6 carry 19, 20, 23, 9, 6 and 5%, and the other 90 together 18%.", "These are the 8 modes with the largest shares of the heat on this mesh of 175 wavevectors, each with its number of equivalent wavevectors, its frequency, speed and lifetime, and their joint share: branch 3 at q = (0, 1/5, 1/5), ×4, 43 cm⁻¹, 4.3 km/s, 4.2 ps, 5.2%; branch 2 at q = (0, 1/5, 0), ×2, 17 cm⁻¹, 2.2 km/s, 21 ps, 3.5%; branch 3 at q = (1/7, 1/5, 0), ×4, 48 cm⁻¹, 4.0 km/s, 2.3 ps, 2.7%; branch 1 at q = (0, 0, 1/5), ×2, 14 cm⁻¹, 2.1 km/s, 15 ps, 2.6%; branch 3 at q = (0, 0, 1/5), ×2, 27 cm⁻¹, 3.2 km/s, 6.2 ps, 2.5%; branch 1 at q = (1/7, 1/5, 1/5), ×4, 19 cm⁻¹, 2.0 km/s, 7.9 ps, 2.0%; branch 1 at q = (1/7, 0, 0), ×2, 19 cm⁻¹, 2.3 km/s, 7.7 ps, 1.9%; branch 3 at q = (0, 1/5, 0), ×2, 39 cm⁻¹, 4.4 km/s, 2.8 ps, 1.9%. The modes nearest Γ also stand for the longer waves that the mesh misses, so their shares, and those of the lowest frequencies, depend on the mesh. The four-phonon rates are sampled at random, so the lifetime and share of a mode that is scattered mostly that way can be far off.", "It would be 30% higher without four-phonon scattering, 1% higher with one isotope of each element, and the same by relaxation times, which treat every collision as resisting the flow. Tunnelling between modes gives 50% of it, or 0.64 W/(m K), which is left out of the shares of the heat above. Our own correction for the longest sound waves, which phono3py's mesh samples poorly, gives 7% of the conductivity. In grains of 100 nm, whose walls scatter every phonon, it is 1.22 W/(m K), or 95% as much. That includes 0.64 W/(m K) of tunnelling, which was calculated again with the walls' scattering added to the modes' widths. Of the heat in those grains, tunnelling aside, half is carried below 47 cm⁻¹ and nine tenths below 129, and the lowest three branches carry 60%. With tunnelling, the conductivity within such a grain is 0.88 W/(m K) along a, 1.87 along b and 0.97 along c. Tunnelling isn't calculated again for the mean values without four-phonon scattering and with one isotope of each element, but is held at 0.64 W/(m K).", "By the fitted force constants, the lowest optical mode at Γ is 54 cm⁻¹, moving the atoms mostly along c, with 55% of its kinetic energy on C (16% on C4 and 16% on C2), 22% on S and 19% on N; and the lowest mode of the waves that double the cell, at q = (1/2, 0, 1/2), is 28 cm⁻¹, with 58% of its kinetic energy on C (18% on C2 and 17% on C3), 21% on S and 18% on N. Under 40 cm⁻¹ the fit can be off by tens of cm⁻¹, and can hide a weak instability. A mode can be low because its atoms are heavy, so these shares needn't show which atom is held most loosely.", "At 300 K its phonons are strongly damped. Heat then also shifts their frequencies, which is left out, and can change the value by a third or more. The widths and the four-phonon share may be too high, and the conductivity too low, since the crystal has stiff bonds, with phonons up to 3331 cm⁻¹, and where such bonds swing, as in a molecular ion, this method can overstate four-phonon scattering. Hydrogen's zero-point motion is large, and its effect on the force constants is left out. In our test, r²SCAN gave LiH 1.5 times its measured conductivity, and NaH 3 times a pressed pellet's.", "In its harmonic spectrum, by frozen waves, a mode at Γ or on the zone's boundary is too soft, beside the calculation's noise, to be sure of its frequency or that it's real.", "The remaining notes are on the crystal's structure and ground state.", "Its volume ends 6% smaller than in the measured structure from which it began. The calculation leaves out thermal and zero-point expansion."]}, "run_times": {"this_property": ["Drawing of randomly displaced supercells: 4 s on 4 vCPUs (Intel Xeon).", "r²SCAN+rVV10 single point, 74 runs: from 6 s (96 atoms, 3 k-points) to 17 s (160 atoms, 4 k-points) on 16 vCPUs, summing to 13 min.", "r²SCAN DFPT permittivity and Born charges with their ground state (32 atoms, 36 k-points, further k-points of its own for the field's response): 21 s on 16 vCPUs (Intel Xeon).", "phono3py and FourPhonon, phonon Boltzmann transport with three-phonon scattering and randomly sampled four-phonon processes, after a fit of force constants to given forces (32 atoms, 175 three-phonon q-points): 8.9 min on 16 vCPUs (AMD EPYC).", "Together these used 5.8 vCPU-hours."]}}